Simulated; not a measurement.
{"formula": "La2GaAl3", "space_group": "Pmm2", "property": "relaxed structure and formation energy", "method": {"name": "r²SCAN", "program": "dft", "known_error": "On alloys and other crystals with few anions or none in our tests, it missed measured formation enthalpies by 0.05 eV per atom and volumes by 1.5% on average. Its competing phases and elements may have used any of our builds. Put on one zero, their energies agreed within 0.13 meV per atom in nine of ten, but about one magnetic run in fifty ended in another state."}, "notes": ["A learned potential took the relaxation's first steps, and DFT finished it. No distortion of lower symmetry was looked for, except any that an order of spins or orbitals brings, so the crystal may be unstable against one.", "The hull is built from a list of measured and predicted phases of these elements, in the same method. Most of those were relaxed by a learned potential and then loosely by DFT, which in a few left the potential's cell as it was.", "The states at the Fermi level are averaged over about 0.1 eV.", "A label such as La1 counts that element's sites, in the structure's order.", "The formation energy is relative to double hcp La, α-Ga and fcc Al."], "structure": {"cell": {"a": 4.408, "b": 4.498, "c": 7.637}, "sites": [["La", "1a", 0, 0, 0], ["La", "1c", 0.5, 0, 0.4923], ["Ga", "1b", 0, 0.5, 0.3294], ["Al", "1b", 0, 0.5, 0.6592], ["Al", "1d", 0.5, 0.5, 0.1658], ["Al", "1d", 0.5, 0.5, 0.8291]], "relaxed_in": "r²SCAN", "before_relaxation": {"source": "a calculated one from the Alexandria database", "space_group": "Pmm2", "cell": {"a": 4.426, "b": 4.428, "c": 7.673}, "sites": [["La", "1a", 0, 0, 0], ["La", "1c", 0.5, 0, 0.4937], ["Ga", "1b", 0, 0.5, 0.3303], ["Al", "1b", 0, 0.5, 0.6607], ["Al", "1d", 0.5, 0.5, 0.1659], ["Al", "1d", 0.5, 0.5, 0.8301]]}}, "values": {"formation_energy_eV_per_atom": -0.601, "energy_above_hull_meV_per_atom": 15, "cohesive_energy_eV_per_atom": 4.18, "band_gap_eV": 0.0, "states_at_fermi_level_per_eV_per_atom": 0.51, "unenhanced_sommerfeld_coefficient_mJ_per_K2_per_mol_of_atoms": 1.2, "density_g_per_cm3": 4.7, "volume_Å3_per_atom": 25.24, "magnetic_order": "none", "dimensions_of_bonding": 3, "is_polar": true, "nearest_neighbours_Å": {"Ga–Al": 2.52, "Al–Al": 2.56, "La–Al": 3.36, "La–Ga": 3.37}, "neighbours": {"La1": "2 Ga at 3.37 Å and 10 Al (4 at 3.39, 4 at 3.41 and 2 at 3.44 Å)", "La2": "8 Al (2 at 3.36, 4 at 3.40 and 2 at 3.42 Å) and 4 Ga at 3.39 Å", "Ga": "3 Al (1 at 2.52 and 2 at 2.53 Å) and 6 La (2 at 3.37 and 4 at 3.39 Å)", "Al1": "1 Ga at 2.52 Å, 2 Al at 2.56 Å and 6 La (4 at 3.40 and 2 at 3.44 Å)", "Al2": "2 Ga at 2.53 Å, 1 Al at 2.57 Å and 6 La (2 at 3.36 and 4 at 3.39 Å)", "Al3": "3 Al (2 at 2.56 and 1 at 2.57 Å) and 6 La (4 at 3.41 and 2 at 3.42 Å)"}, "lowest_mixture_of_other_formulas": [{"formula": "LaAl2", "space_group": "Fd-3m", "share_of_atoms": 0.5, "formation_energy_eV_per_atom": -0.541, "structure_is_from": "the Materials Project"}, {"formula": "LaGaAl", "space_group": "P-6m2", "share_of_atoms": 0.5, "formation_energy_eV_per_atom": -0.691, "structure_is_by_analogy": true}], "energy_above_that_mixture_meV_per_atom": 15}, "notes_on_the_results": {"notes": ["Another structure of this formula, one from Alexandria in space group Fmmm, lies 1 meV per atom above the crystal, which counts as a tie, and has nearly the same volume.", "No lower state came from starting with parallel or opposed spins."]}, "run_times": {"relaxation_and_ground_state": ["The learned potential PET-MAD, first guess at the structure, which DFT may not use (6 atoms): 13 s on 4 vCPUs (AMD EPYC).", "r²SCAN single point, 11 runs: from 5 s (6 atoms, 224 k-points, light settings) to 21 s (12 atoms, 112 k-points, spin-polarised, light settings) on 4 vCPUs (AMD EPYC), summing to 2.8 min.", "r²SCAN single point (12 atoms, 96 k-points, spin-polarised, light settings): 11 s on 16 vCPUs (AMD EPYC).", "r²SCAN relaxation (6 atoms, 280 k-points, 6 steps): 20 s on 4 vCPUs (AMD EPYC).", "r²SCAN single point with band energies (6 atoms, 294 k-points, bands at 254 k-points): 8 s on 16 vCPUs (AMD EPYC).", "Together these used 18 vCPU-minutes."]}}